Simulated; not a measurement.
{"title": "GeH₄ leaving (*Ge)GeH₃, with a neighbour's H, on Ge(100)-(2×1), with one H on each dimer atom (after 2 H₂)", "sort": "elimination of a saturated product", "process": "chemical etching, by neutral molecules or atoms in a vacuum, with no ions, light or solvent", "equation": "(*Ge)GeH₃ + *Ge–H → *Ge + *Ge + GeH₄(g)", "notation": "A star marks an atom that is bound to the rest of the solid, a dot a dangling bond, and (g) one molecule or atom in the gas.", "surface": "Ge(100)-(2×1), with one H on each dimer atom. The surface had already been through (*Ge)₂(*GeH)GeH + H₂(g) → (*Ge)₂GeH₂ + *GeH₂. Then came (*Ge)₂GeH₂ + H₂(g) → (*Ge)GeH₃ + *GeH. Each earlier step gave the lowest such product that a search found, whatever its barrier.", "series": [{"series": "A surface atom takes a neighbour's end group (the atom's end groups: H₃; the atom's bonds to the solid: 1; the earlier steps: 2 × H₂; the group that moves: H)", "what_changes": "the surface and its site", "here": "Ge(100)-(2×1), with one H on each dimer atom; site 1; (*Ge)GeH₃"}], "method": {"slab": "The slab was cut from the bulk crystal, with 7 atomic layers and an H-capped back. The lowest 2 layers and their H are held. For this record DFT relaxed all but the 32 held atoms of the slab's 84 (Ge₅₆H₂₈), in a periodic cell of 11.31 by 11.31 Å at 90° (1.28 nm²) that is 25 Å high. The cell's sides and the held atoms' places were set beforehand, with our DFT code, another plane-wave PAW code.", "dft": "Plane-wave PAW DFT in VASP 6.6.1, with a cutoff of 500 eV, a 2×2 mesh of k-points shifted from Γ by 0.5 and 0.5 of a step, Gaussian smearing of 0.01 eV and a dipole correction. Each gas is one molecule in a box, at the same cutoff. The PAW datasets are VASP's Ge_GW, Ge_d and H_GW, whose projectors are applied in real space on slabs. Of an element's two, the one with the d shell as valence is for its atoms in the bonds that the search named, those that leave, those bound to N, O or F before the step, and a gas's. Structures were converged on r²SCAN+rVV10's own forces, to 0.045 eV/Å unless a doubt says otherwise, by our optimiser, in which a learned potential only chooses the next point. Each energy is then a single point from a fresh start, with its total moment held at a whole number. Where a closed shell on a slab had orbitals that polarise easily, or a narrow gap, a start with opposed moments was tried too, and a triplet if that won, if the gap was narrow or, in r²SCAN+rVV10, if one atom had filled and empty levels close together. A molecule with a small gap was tried at other total moments. Other methods began from r²SCAN+rVV10's moments, and on a slab kept an open shell's total. The lowest state is given, and that search can miss a lower one. The values in HSE06-D3(BJ), rev-vdW-DF2 and RPBE are such single points on r²SCAN+rVV10's structures, and not those methods' own minima or saddles. RPBE has no dispersion term, so can put a state that dispersion binds, as it does a large adsorbed molecule, far too high. Short launches in RPBE start each run, seed its spins, and print the charges of r²SCAN+rVV10's orbitals, which they then hold still. Their energies and forces, of which VASP can warn, aren't used. HSE06's exact exchange is on VASP's coarser grid (PRECFOCK = Fast), which by an estimate puts about 1% of such cases off by 0.02 to 0.05 eV, or over 10% of a small value.", "search": "Paths were searched with the potential PET-MAD (PET-MAD-S 1.6, learned from r²SCAN without spin), with D3(BJ) added. From 2 choices of reacting atoms it relaxed 97 poses with the bonds half made, tried to climb from 4 of them to saddles, and drove the bonds from 10 other starts, and found 10 paths, repeats included. 5 of the lowest paths were then tried in DFT. The record gives the lowest, preferring those without side reactions. Each saddle has a negative curvature in DFT, and was followed down on both sides. A lower path, or another reaction altogether, may exist. Beside those counts, a second search from 23 new starts, with another learned potential, offered DFT two further paths. The lowest product was also sought by a second search, from new starts.", "clusters": "A value “on a cluster” is the slab's in HSE06-D3(BJ), plus the named method's less HSE06-D3(BJ)'s on H22Ge12, which is cut from each structure around the reacting atoms, with H on its 16 cut bonds. A gas is its own cluster. Those runs are PySCF's, all-electron and scalar-relativistic (X2C), with density fitting and no counterpoise correction. The functionals are in x2c-TZVPPall with added diffuse functions, and the VV10 and rVV10 terms are evaluated on densities that were converged without them. Whatever the cluster leaves out, such as most of a molecule's binding by dispersion, stays the hybrid's. As a test of the cut, the change from r²SCAN+rVV10 to HSE06-D3(BJ) in the barrier differs by 0.03 eV between cluster and slab, or 2% of that value. In six steps of deposition, ωB97M-V's values on a cluster lay a mean 0.07 eV (6%) from its values on the whole slab in our DFT code, mostly binding more, and 0.19 eV (25%) for one adsorption.", "zero_point_terms": "They are harmonic, from the vibrations of 15 atoms at and around the reacting bonds, with all the others held. DFT's are from central differences of 0.03 Å, which soften the turning of an X–H, so that a free H₂'s or HF's reads up to about 200i cm⁻¹. "}, "known_errors": ["Against seven measured activation energies of eliminations from silanes, halodisilanes and germanes in the gas, r²SCAN+rVV10 with zero-point terms was off by 0.18 eV on average (8%), and missed our mark on the changes between like reactions (0.28 eV off, or about 100% of their mean size). On those molecules ωB97M-V (7%) and CCSD(T) (5%) met our marks. Taking SiF₂, SiCl₂, GeCl₂ or GeBr₂ out of a whole dimer on a perfect (100) terrace needed about twice the energy that their measured desorption temperatures imply (2.1 eV or 93% more, for an assumed prefactor of 10¹⁴ per second), which missed our mark, so a real face probably loses them by another route. These checks, and any counts of repeated searches, are from calculations in our DFT code, another code. The quickest 26 of 28 steps that were searched afresh in both codes had the same sort of outcome, though in one a search found only a part of the path. Their r²SCAN+rVV10 barriers and other energies differed by a mean 0.018 eV (under 2%), and by at most 0.05 eV but for two reaction energies (0.13 and 0.28 eV), whose searches probably found different products. The other 2 weren't compared.", "In a random 44 steps with a whole barrier, a harder search from another seed moved that by a mean 0.04 eV (3%), and lowered no highest saddle by over 0.05 eV, but in two it found only a barrier 0.3 or 0.5 eV (5 or 48%) higher. Of eight with a partial or stray path, it lowered one by 1.05 eV (75% of those barriers' mean). Of 11 with no barrier, it gave a saddle in one. ", "Energies are electronic ones, extrapolated to no smearing, with no zero-point, thermal or entropy terms and no spin–orbit coupling. They hold for this slab and coverage, and the slab's size wasn't varied for this case.", "A surface that earlier steps prepared may not be in its lowest form. ", "The earlier steps leave the group in a pit, where its neighbours' new atoms can press on it, and its leaving relieves that strain. "], "reacting_bonds": {"mechanism_searched": "The reacting Ge atom takes H from a nearby atom, and leaves. The two atoms that lose a bond are free to join.", "site_and_mechanism": "from a nearby atom", "bonds_to_form": ["Ge49–H84"], "bonds_to_break": ["Ge42–H84", "Ge49–Ge41"], "pairs_that_the_search_drew_together": ["Ge42–Ge41"]}, "outcome": "One saddle was found on the path.", "values": [{"quantity": "barrier", "definition": "The energy of the saddle less that of the surface before the step.", "eV": {"r²SCAN+rVV10": 1.51, "HSE06-D3(BJ)": 1.55, "rev-vdW-DF2": 1.16, "RPBE": 1.08, "ωB97M-V on a cluster": 1.61}, "agreement": "The slab's 3 methods with dispersion span 0.39 eV, or 26% of r²SCAN+rVV10's value.", "zero_point_term_to_add_eV": {"r²SCAN+rVV10": -0.06}}, {"quantity": "reverse barrier", "definition": "The energy of the saddle less that of the path's end.", "eV": {"r²SCAN+rVV10": 0.4, "HSE06-D3(BJ)": 0.35, "rev-vdW-DF2": 0.49, "RPBE": 0.67, "ωB97M-V on a cluster": 0.17}, "agreement": "The slab's 3 methods with dispersion span 0.14 eV, or 35% of r²SCAN+rVV10's value.", "zero_point_term_to_add_eV": {"r²SCAN+rVV10": -0.03}}, {"quantity": "largest rise", "definition": "Each method's own largest rise from one state to a later one, between the reactants and the products, among the states that it calculated. In r²SCAN+rVV10 it's from the surface before the step to the saddle.", "eV": {"r²SCAN+rVV10": 1.51, "HSE06-D3(BJ)": 1.59, "rev-vdW-DF2": 1.16, "RPBE": 1.08, "ωB97M-V on a cluster": 1.8}, "agreement": "The slab's 3 methods with dispersion span 0.43 eV, or 28% of r²SCAN+rVV10's value.", "zero_point_term_to_add_eV": {"r²SCAN+rVV10": -0.06}}, {"quantity": "reaction energy", "definition": "The energy of the products apart less that of the surface before the step. It's negative where the step releases energy. The surface after is the lowest of 2 relaxed forms.", "eV": {"r²SCAN+rVV10": 1.38, "HSE06-D3(BJ)": 1.59, "rev-vdW-DF2": 0.93, "RPBE": 0.23, "ωB97M-V on a cluster": 1.8}, "agreement": "The slab's 3 methods with dispersion agree on the sign, and span 0.66 eV, or 48% of r²SCAN+rVV10's value. RPBE, without dispersion, has the same sign as r²SCAN+rVV10.", "zero_point_term_to_add_eV": {"r²SCAN+rVV10": -0.06}}, {"quantity": "reaction energy to the lowest product found", "definition": "The energy with the H taken from Ge56 in place of Ge42, to the lowest product of a separate search over sites and conformers, which a learned potential proposed and DFT relaxed. No path to that product was calculated. This case's series take this value. Its route or site: from a nearby atom. In it Ge41 is bonded to Ge36, Ge56 and Ge33; Ge56 is bonded to Ge41, Ge51 and Ge48.", "eV": {"r²SCAN+rVV10": 1.33, "HSE06-D3(BJ)": 1.49, "rev-vdW-DF2": 0.92, "RPBE": 0.2}, "agreement": "The slab's 3 methods with dispersion agree on the sign, and span 0.57 eV, or 43% of r²SCAN+rVV10's value. RPBE, without dispersion, has the same sign as r²SCAN+rVV10."}, {"quantity": "reaction energy before anything leaves", "definition": "The energy of the path's end less that of the surface before the step.", "eV": {"r²SCAN+rVV10": 1.11, "HSE06-D3(BJ)": 1.2, "rev-vdW-DF2": 0.67, "RPBE": 0.41, "ωB97M-V on a cluster": 1.44}, "agreement": "The slab's 3 methods with dispersion agree on the sign, and span 0.53 eV, or 48% of r²SCAN+rVV10's value. RPBE, without dispersion, has the same sign as r²SCAN+rVV10.", "zero_point_term_to_add_eV": {"r²SCAN+rVV10": -0.03}}, {"quantity": "desorption energy of what leaves", "definition": "The energy of the products apart less that of the path's end. It includes the surface's relaxation afterwards, and no barrier to it was searched for.", "eV": {"r²SCAN+rVV10": 0.27, "HSE06-D3(BJ)": 0.39, "rev-vdW-DF2": 0.26, "RPBE": -0.18, "ωB97M-V on a cluster": 0.36}, "agreement": "The slab's 3 methods with dispersion agree on the sign, and span 0.13 eV, or 48% of r²SCAN+rVV10's value. RPBE, without dispersion, has the opposite sign to r²SCAN+rVV10.", "zero_point_term_to_add_eV": {"r²SCAN+rVV10": -0.03}}], "rate_constants": {"about": "log₁₀ of rates in s⁻¹ over one saddle at one site, by harmonic transition-state theory. Each takes its method's energies, and r²SCAN+rVV10's quantum vibrations of the atoms that the zero-point terms cover, with those under 50 cm⁻¹ raised to that. The spread is that of the methods with dispersion. It isn't the whole error, since tunnelling, other paths, anharmonic motion and the other atoms' entropy are left out. None is given where a barrier is too low for the theory, or from a molecule that the method binds by under 3kT. They haven't been checked against measurements, and aren't rates of growth or etching.", "tables": [{"of": "From the surface before the step over the saddle.", "rates": [{"celsius": 25, "log10_per_second": {"r²SCAN+rVV10": -11.3, "HSE06-D3(BJ)": -12.0, "rev-vdW-DF2": -5.3, "RPBE": -4.0, "ωB97M-V on a cluster": -13.0}, "spread_in_decades": 7.7}, {"celsius": 250, "log10_per_second": {"r²SCAN+rVV10": -0.5, "HSE06-D3(BJ)": -0.9, "rev-vdW-DF2": 2.9, "RPBE": 3.7, "ωB97M-V on a cluster": -1.5}, "spread_in_decades": 4.4}, {"celsius": 600, "log10_per_second": {"r²SCAN+rVV10": 5.3, "HSE06-D3(BJ)": 5.0, "rev-vdW-DF2": 7.3, "RPBE": 7.8, "ωB97M-V on a cluster": 4.7}, "spread_in_decades": 2.6}]}, {"of": "Backwards from the path's end over the saddle.", "rates": [{"celsius": 25, "log10_per_second": {"r²SCAN+rVV10": 5.5, "HSE06-D3(BJ)": 6.2, "rev-vdW-DF2": 3.9, "RPBE": null, "ωB97M-V on a cluster": 9.3}, "spread_in_decades": 5.4}, {"celsius": 250, "log10_per_second": {"r²SCAN+rVV10": 8.1, "HSE06-D3(BJ)": 8.5, "rev-vdW-DF2": 7.2, "RPBE": null, "ωB97M-V on a cluster": 10.3}, "spread_in_decades": 3.1}, {"celsius": 600, "log10_per_second": {"r²SCAN+rVV10": 9.6, "HSE06-D3(BJ)": 9.8, "rev-vdW-DF2": 9.0, "RPBE": null, "ωB97M-V on a cluster": 10.8}, "spread_in_decades": 1.8}]}]}, "states": {"about": "All of these are r²SCAN+rVV10's, unless a key names another method. An atom's number is its place in the cell, and a bonded neighbour is any atom within about 1.3 times the sum of the covalent radii, which at a saddle can be a mere contact. Energies count from the surface before the step, with any arriving gas far away. An imaginary wavenumber is from DFT's curvature along a direction that the optimiser's model gave, so its size is roughly a lower limit. Stiff vibrations are the harmonic ones above 1300 cm⁻¹, of the atoms around the reacting bonds alone. A slab's gap and edges are those of the whole thin slab at its k-points, surface states and underside included, so they aren't the material's own. Those points omit Γ, so they can overstate even the slab's gap, and serve only to compare states. Where a molecule has no bound empty level, its LUMO is a state of its box. The dipole is the whole cell's, and is positive where its positive end is on top. Bader's charges are left out where their basins were doubtful, and on a slab with covalent bonds between like atoms, where their signs can mislead. Hirshfeld's are on another scale, and are usually several times smaller. ", "in_order": [{"state": "the surface before the step", "is": "a minimum", "energy_eV": 0.0, "lengths_Å": {"Ge49–H84": 2.44, "Ge42–H84": 1.54, "Ge49–Ge41": 2.44, "Ge42–Ge41": 4.18}, "stiff_vibrations_per_cm": [2048, 2063, 2079, 2093, 2109, 2129], "bonded_neighbours_Å": {"Ge41": "Ge56 2.44, Ge49 2.44, Ge33 2.46, Ge36 2.48", "Ge42": "H84 1.54, Ge37 2.42, Ge50 2.43, Ge34 2.46", "Ge49": "H81 1.53, H83 1.53, H73 1.54, Ge41 2.44", "H84": "Ge42 1.54"}, "hirshfeld_charges_e": {"Ge41": 0.01, "Ge42": 0.04, "Ge49": 0.17, "H84": -0.07}, "gap_eV": {"r²SCAN+rVV10": 1.49, "HSE06-D3(BJ)": 1.86}, "band_edges_from_the_vacuum_eV": {"r²SCAN+rVV10": {"highest_filled": -4.96, "lowest_empty": -3.47}, "HSE06-D3(BJ)": {"highest_filled": -5.14, "lowest_empty": -3.28}}, "dipole_e_Å": -0.04}, {"state": "the path's start", "is": "a minimum", "energy_eV": 0.01, "lengths_Å": {"Ge49–H84": 2.4, "Ge42–H84": 1.53, "Ge49–Ge41": 2.45, "Ge42–Ge41": 4.19}}, {"state": "the saddle", "is": "a saddle", "energy_eV": 1.51, "lengths_Å": {"Ge49–H84": 1.59, "Ge42–H84": 1.89, "Ge49–Ge41": 3.4, "Ge42–Ge41": 4.01}, "angles_deg": {"Ge42–H84–Ge49": 160, "Ge41–Ge49–H84": 62}, "stiff_vibrations_per_cm": [1708, 2016, 2080, 2104, 2173, 2199], "bonded_neighbours_Å": {"Ge41": "Ge36 2.47, Ge56 2.48, Ge33 2.50", "Ge42": "H84 1.89, Ge50 2.44, Ge37 2.44, Ge34 2.47", "Ge49": "H73 1.52, H81 1.52, H83 1.53, H84 1.59", "H84": "Ge49 1.59, Ge42 1.89"}, "hirshfeld_charges_e": {"Ge41": -0.06, "Ge42": 0.11, "Ge49": 0.28, "H84": -0.08}, "gap_eV": {"r²SCAN+rVV10": 0.64, "HSE06-D3(BJ)": 0.97}, "dipole_e_Å": 0.12}, {"state": "the path's end", "is": "a minimum", "energy_eV": 1.11, "lengths_Å": {"Ge49–H84": 1.53, "Ge42–H84": 3.21, "Ge49–Ge41": 4.04, "Ge42–Ge41": 3.28}, "stiff_vibrations_per_cm": [2035, 2059, 2131, 2143, 2153, 2159], "bonded_neighbours_Å": {"Ge41": "Ge36 2.45, Ge33 2.49, Ge56 2.55", "Ge42": "Ge37 2.45, Ge34 2.49, Ge50 2.55", "Ge49": "H83 1.52, H81 1.52, H73 1.53, H84 1.53", "H84": "Ge49 1.53"}, "hirshfeld_charges_e": {"Ge41": 0.02, "Ge42": 0.02, "Ge49": 0.22, "H84": -0.07}, "gap_eV": {"r²SCAN+rVV10": 0.48, "HSE06-D3(BJ)": 0.76}, "dipole_e_Å": -0.07}, {"state": "the surface after the step", "is": "a minimum", "lengths_Å": {"Ge42–Ge41": 3.27}, "stiff_vibrations_per_cm": [2037, 2062], "bonded_neighbours_Å": {"Ge41": "Ge36 2.45, Ge33 2.49, Ge56 2.56", "Ge42": "Ge37 2.45, Ge34 2.49, Ge50 2.56"}, "hirshfeld_charges_e": {"Ge41": 0.01, "Ge42": 0.01}, "gap_eV": {"r²SCAN+rVV10": 0.46, "HSE06-D3(BJ)": 0.73}, "band_edges_from_the_vacuum_eV": {"r²SCAN+rVV10": {"highest_filled": -5.07, "lowest_empty": -4.61}, "HSE06-D3(BJ)": {"highest_filled": -5.23, "lowest_empty": -4.5}}, "dipole_e_Å": -0.08}, {"state": "the leaving gas", "is": "a molecule of GeH₄", "lengths_Å": {"Ge49–H84": 1.52}, "stiff_vibrations_per_cm": [2155, 2171, 2172, 2172], "bonded_neighbours_Å": {"Ge49": "H81 1.52, H83 1.52, H84 1.52, H73 1.52", "H84": "Ge49 1.52"}, "hirshfeld_charges_e": {"Ge49": 0.25, "H84": -0.06}, "homo_lumo_gap_eV": {"r²SCAN+rVV10": 8.39, "HSE06-D3(BJ)": 8.63}}]}, "structures": {"about": "Positions in Å of the reacting groups and the atoms that hold them, with the vacuum along +z. The minima and saddles are r²SCAN+rVV10's. The slab is periodic in its plane, so two bonded atoms may be printed a cell apart.", "the path's start": "Ge33 2.78 5.63 12.70; Ge34 5.66 8.49 12.70; Ge36 5.72 2.94 12.61; Ge37 8.53 5.62 12.45; Ge41 4.19 4.19 14.12; Ge42 7.24 7.05 13.91; Ge49 4.56 5.58 16.10; Ge50 9.04 7.94 15.28; Ge56 3.29 2.23 15.26; H73 3.30 5.32 16.94; H81 5.78 5.21 16.94; H83 4.60 7.07 15.77; H84 6.49 6.00 14.74", "the saddle": "Ge33 2.89 5.56 12.78; Ge34 5.60 8.55 12.67; Ge36 5.63 2.92 12.57; Ge37 8.44 5.56 12.52; Ge41 4.54 4.38 14.24; Ge42 7.31 7.25 13.87; Ge49 5.49 6.55 16.69; Ge50 9.15 8.02 15.28; Ge56 3.42 2.41 15.24; H73 4.01 6.66 16.41; H81 5.91 5.25 17.36; H83 6.03 7.78 17.43; H84 6.26 6.60 15.30", "the path's end": "Ge33 2.85 5.68 12.74; Ge34 5.62 8.47 12.73; Ge36 5.72 2.90 12.49; Ge37 8.42 5.59 12.49; Ge41 4.57 4.43 14.02; Ge42 6.89 6.75 14.01; Ge49 4.74 6.66 17.38; Ge50 8.84 7.81 15.26; Ge56 3.50 2.47 15.26; H73 3.58 6.01 16.63; H81 5.85 5.63 17.56; H83 4.26 7.16 18.74; H84 5.26 7.83 16.56"}, "run_times": ["search for the lowest product with the learned potential PET-MAD and D3(BJ), 3 runs (82 to 84 atoms): 87 to 260 s each on 16 vCPUs (AMD EPYC, Intel Xeon).", "relaxations with the learned potential PET-MAD and D3(BJ) (84 atoms): 163 s on 8 vCPUs (AMD EPYC).", "search for the step's paths with the learned potential PET-MAD and D3(BJ) (84 atoms): 2,251 s on 16 vCPUs (AMD EPYC).", "starts for a second search with the learned potential PET-MAD and D3(BJ) (84 atoms): 270 s on 8 vCPUs (AMD EPYC).", "searches for saddles and their ends with a learned potential, and not DFT (84 atoms): 20 s on one shared H100.", "single points on a second search's paths with the learned potential PET-MAD and D3(BJ) (84 atoms): 39 s on 4 vCPUs (Intel Xeon).", "first guesses at the step's saddles with the learned potential PET-MAD and D3(BJ) (84 atoms): 352 s on 16 vCPUs (AMD EPYC).", "relaxations with a learned potential, and not DFT (79 atoms): 4 s on one shared H100.", "checks of the proposed structures with the learned potential PET-MAD and D3(BJ) (84 atoms): 28 s on 8 vCPUs (Intel Xeon).", "single points of a molecule or a capped cluster in HSE06-D3(BJ), ωB97M-V, r²SCAN+rVV10, in a triple-zeta basis, in PySCF, 4 runs (29 to 34 atoms): 410 to 559 s each on 32 vCPUs (AMD EPYC, Intel Xeon).", "single points of a molecule or a capped cluster in HSE06-D3(BJ), ωB97M-V, r²SCAN+rVV10, in a triple-zeta basis, in PySCF (5 atoms): 14 s on 8 vCPUs (AMD EPYC)."]}